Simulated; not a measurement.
{"formula": "SbOF", "space_group": "P2_1/c", "property": "orbital make-up of the electronic states", "method": {"name": "r²SCAN+rVV10, with Löwdin's projections of the states", "program": "our DFT code", "known_error": "In our tests on 61 crystals, our DFT code and VASP agreed within 0.05 eV on a centre and 1 point on a share nine times in ten, but another choice of orbitals often changes a share by 10 to 60% of itself, and typically moves a centre by 0.1 eV, or by 0.3 for an early metal's d and 0.7 for a metal's p."}, "notes": ["Our DFT code projects the states on free atoms' orbitals, made orthogonal by Löwdin's method, and our own script averages over energy, so counts and shares are approximate.", "A shell's centre is the mean energy of the middle 80% of its filled states, over all its element's atoms, and its marks are the means around their 10% and 90% points. Its count includes its share of the bonds, so a formally empty shell has one too.", "What a shell has below the lowest energy that is counted, as in the 2s bands of N, O and F, is left out, so its count can be short.", "Energies are from the valence-band top, and states are counted down to −12 eV, or −17 for Sb 5s. A shell may have gaps between its marks, so its centre is a mean and needn't be a level. Weight in a distant band can pull a mark far out, and the centre too.", "The shares of the highest filled and the lowest empty state are means over any states that are degenerate with them. Those within 0.3 eV can differ, since a flatter band nearby can outweigh that state.", "The rest of the states lies in shells that aren't named, such as most elements' outer s, or in no orbital, as between the atoms.", "These states are calculated without spin–orbit coupling, which would split Sb 5p.", "The remaining notes are on the crystal's structure and ground state.", "The gap in r²SCAN+rVV10 is typically 20 to 30% too narrow, by our tests."], "caution": "The crystal's structure or ground state is in some doubt; see the notes after the results.", "structure": {"cell": {"a": 6.433, "b": 4.58, "c": 6.356, "beta": 103.05}, "sites": [["Sb", "4e", 0.2162, 0.0648, 0.1959], ["O", "4e", 0.033, 0.2088, 0.8774], ["F", "4e", 0.3175, 0.7135, 0.9695]], "relaxed_in": "r²SCAN+rVV10", "starting_structure": "a calculated one from the Alexandria database"}, "values": {"filled_shells": {"Sb 5s": {"electrons_per_atom": 1.6, "centre_eV": -5.94, "lower_mark_eV": -9.5, "upper_mark_eV": -0.5}, "Sb 5p": {"electrons_per_atom": 1.4, "centre_eV": -3.84, "lower_mark_eV": -6.3, "upper_mark_eV": -0.5}, "O 2p": {"electrons_per_atom": 5.0, "centre_eV": -3.5, "lower_mark_eV": -7.6, "upper_mark_eV": -1.1}, "F 2p": {"electrons_per_atom": 5.6, "centre_eV": -4.08, "lower_mark_eV": -6.3, "upper_mark_eV": -2.4}}, "shares_within_0.3_eV_of_the_valence_band_top_percent": {"O 2p": 30, "Sb 5s": 29, "Sb 5p": 22, "F 2p": 17, "the rest": 2}, "shares_within_0.3_eV_of_the_conduction_band_bottom_percent": {"Sb 5p": 69, "O 2p": 7, "F 2p": 3, "Sb 5s": 3, "the rest": 17}, "shares_of_the_highest_filled_state_percent": {"Sb 5s": 34, "O 2p": 27, "Sb 5p": 20, "F 2p": 17, "the rest": 1}, "shares_of_the_lowest_empty_state_percent": {"Sb 5p": 71, "O 2p": 5, "Sb 5s": 4, "F 2p": 3, "the rest": 18}}, "ground_state": {"method": "r²SCAN+rVV10", "program": "our DFT code", "energy_above_hull_meV_per_atom": 25, "magnetic_order": "none"}, "notes_on_the_results": {"notes": ["The remaining notes are on the crystal's structure and ground state.", "The crystal lies 25 meV per atom above another structure of this formula, a measured one (COD 1528321) in space group Pnma, whose strongest bonds, judged by their lengths, form chains."]}, "run_times": {"this_property": ["Our DFT code, r²SCAN+rVV10 single point with density of states (12 atoms, 96 k-points, 972-point k-mesh for the density of states): 28 s on 16 vCPUs (Intel Xeon)."]}}